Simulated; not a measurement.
{"subject": "Diffusion of one W adatom on two layers of pseudomorphic Ag on Pt(111)", "series": ["Adatoms on two layers of pseudomorphic Ag on Pt(111), in which the adatom changes", "W adatoms on Pt(111), with a pseudomorphic cap beneath them, in which the cap changes"], "substrate": "The cell has Ag₃₂Pt₄₈ and one adatom, in 11.08 × 11.08 Å at 60°, and is 24.6 Å high. It was cut from the fcc crystal (a = 3.918 Å in PBEsol), with close-packed rows along x, and its lowest 32 atoms are held. The added element's arrangement is a chosen model, begun on the sites that continue the metal's own stacking, and wasn't compared with others, such as mixed, clustered or misfitted ones. The clean slab was relaxed in each semilocal method, also from one random shake, which found nothing lower by over 0.02 eV. No other reconstruction was tried, whatever the real face does.", "method": {"PBEsol": "Plane-wave PAW in the DFT code, with a cutoff of 420 eV (the middle of a smooth one), 3 × 3 k-points centred on Γ, Gaussian smearing of 0.15 eV extrapolated to zero, and a dipole correction. Spin is collinear, with a free moment. Each site and saddle is converged to 0.03 eV/Å on DFT's own forces, and each saddle's DFT curvature along its path is negative or nearly zero, unless a doubt says otherwise. Forces had an SCF tolerance of 1e-6 eV an atom, which is looser than the default. Each energy had the default, and the program's search for lower electronic states. In a magnetic slab that search keeps the order of the slab's moments.", "r²SCAN+rVV10": "Converged in the same way at its own lattice constant (+0.2%), with a cutoff of 570 eV. Its points began at PBEsol's, and it had no search of its own for other sites or paths.", "RPBE": "Converged in the same way at its own lattice constant (+1.9%), with a cutoff of 420 eV. PBEsol's points didn't give its barriers, so it had a search of its own, from those paths.", "search": "The learned potential PET-MAD-S v1.6.0 and then PET-OMat-S v1.0.0, corrected to this case's 18 PBEsol points, proposed the structures. From 6 unlike places it found 3 sites and traced 2 paths between sites, and 2 exchanges with one surface atom, of which DFT followed the lowest if it came within about 0.6 eV of the hops. Every energy here is DFT's, but which sites a saddle joins, and the stability of each point in other directions, rest on that corrected potential. An exchange that DFT didn't follow can still end far below the adatom's lowest site.", "left_out": "The energies have no zero-point or thermal part, and no spin–orbit coupling. The cell is neutral, and the surface has no defects but those named."}, "known_errors": ["No measurement on a strained, capped, alloyed or partly covered metal was compared. Against 87 measured barriers on flat faces, mostly of metals, r²SCAN+rVV10's median error is 26% (0.08 eV), more often too high than too low, which misses our mark of 20%. Between cases that share an adatom or a substrate and differ by over 0.1 eV, it has the right order in 169 of 186 pairs, with a mean error of 47% of the mean difference. The measurements have errors too, and those of different laboratories sometimes differ severalfold. On the 67 that all three have, the median errors are 25% in r²SCAN+rVV10, 26% in PBEsol and 19% in RPBE.", "Against 26 measured adsorption energies of metal atoms, nearly all on metals, r²SCAN+rVV10's median error is 26% (0.53 eV; always guessing the measured median gives 15%), and it binds too strongly in 21. That misses our mark of 10%.", "A harder search from other starts, begun on another potential, was made for 24 random cases of this sort. It changed none of 31 barriers by over 0.03 eV, and 2 more had a value in only one of the searches. Rearranged structures are only met by chance, and it met one over 0.1 eV below the usual search's lowest in 1 of those cases. In one its lowest site was 1.6 eV (20%) higher.", "In 15 random cases on flat metals, two more layers with a finer k-mesh and more vacuum changed barriers by a mean of 0.01 eV (2% of their mean size) and at most 0.03 eV, and adsorption energies by a mean of 0.04 eV (1% or less of their mean size) and at most 0.14 eV. In 1 case the larger cell gave no barrier. In one more the two cells' lowest sites were unlike structures, 2.8 eV apart.", "In 11 random cases on flat metals, a wider cell changed barriers by a mean of 0.01 eV (3% of their mean size) and at most 0.07 eV, and adsorption energies by a mean of 0.04 eV (1% of their mean size) and at most 0.11 eV. In one more the two cells' lowest sites were unlike structures, 1.1 eV apart."], "meanings": "An adsorption energy is from the clean slab and the free atom, and is negative where the atom binds. A barrier for hopping is the highest saddle on the lowest route that was found from the adatom's lowest site to a copy of it, less that site's energy. A structure counts as rearranged, and not as a site, if an atom of the slab has left its place, or if the adatom lies over 2 Å below where it would touch the slab from above (by covalent radii).", "doubts": ["Some of these results are doubtful; see the notes after them."], "energies_eV": {"barrier for hopping, in the easiest direction": {"PBEsol": 0.026, "r²SCAN+rVV10": 0.022, "RPBE": 0.035}, "adsorption energy": {"PBEsol": -2.807, "r²SCAN+rVV10": -2.416, "RPBE": -1.91}}, "agreement_between_methods": ["The barrier for hopping spans 0.013 eV among these 3 methods, or 47% of their mean size.", "The adsorption energy spans 0.897 eV among these 3 methods, or 38% of their mean size.", "They agree on the sign of each energy that more than one of them gives."], "rates_per_second": {"about": "At 25, 100, 250 and 400 °C, for crossing one copy of that saddle from the site that its barrier counts from, by transition-state theory with no tunnelling or recrossing. Every method takes PBEsol's prefactors, which treat the adatom alone, on a held slab, as a quantum harmonic oscillator. The prefactors haven't been checked against measurements, and an error of 0.1 eV in a barrier changes a rate 49-fold at 25 °C and 5.6-fold at 400 °C.", "hopping, in the easiest direction": {"prefactor": "1.4e12, 1.4e12, 1.4e12, 1.4e12 (from vibrations of 1.5, 1.6 and 3.2 THz at the site, and 1.8 and 3.2 THz across the saddle)", "note": "The barrier is under 3 kT from 25 °C in PBEsol, r²SCAN+rVV10 and RPBE. The motion is then no longer by separate hops, and the rate is only a scale.", "PBEsol": "4.9e11, 6.0e11, 7.6e11, 8.6e11", "r²SCAN+rVV10": "5.7e11, 6.8e11, 8.3e11, 9.2e11", "RPBE": "3.5e11, 4.6e11, 6.2e11, 7.4e11", "fastest_over_slowest": "1.7, 1.5, 1.3, 1.3"}}, "routes_in_PBEsol": {"barrier for hopping, in the easiest direction": "Routes of this height span the whole plane. On the corrected potential one of them has 4 moves, of 0.7, 0.9, 0.9 and 0.7 Å, and advances by (-1.4, 2.4) Å."}, "sites_and_saddles_in_PBEsol": {"lowest site": {"place": "an fcc hollow (above no atom of the second layer)", "nearest_neighbours_A": "3 Ag at 2.68", "height_over_the_clean_slab's_outermost_atom_A": 2.07, "most_displaced_atom_of_the_slab": "Ag, by 0.07 Å", "adatom's_Bader_charge_e": 0.34, "adatom's_Hirshfeld_moment_muB": 3.89, "cell's_moment_muB": 4.47, "change_in_the_work_function_eV": -0.46, "atoms_around_the_adatom_A": "W 0.00 0.00 0.00; Ag 1.42 -0.81 -2.12; Ag -1.43 -0.81 -2.12; Ag -0.01 1.66 -2.11; Ag -0.01 -3.17 -2.01; Ag 2.75 1.61 -2.01; Ag -2.77 1.61 -2.02"}, "saddle of the hop": {"energy_over_the_lowest_site_eV": 0.026, "place": "0.3 Å from an hcp hollow (above an atom of the second layer)", "nearest_neighbours_A": "1 Ag at 2.65, 1 Ag at 2.66, 1 Ag at 2.76", "height_over_the_clean_slab's_outermost_atom_A": 2.07, "most_displaced_atom_of_the_slab": "Ag, by 0.12 Å", "adatom's_Bader_charge_e": 0.34, "adatom's_Hirshfeld_moment_muB": 3.89, "cell's_moment_muB": 4.48, "change_in_the_work_function_eV": -0.46, "adatom's_rough_share_of_the_motion_along_the_path": 0.78, "atoms_around_the_adatom_A": "W 0.00 0.00 0.00; Ag 0.28 -1.50 -2.17; Ag -1.17 1.01 -2.16; Ag 1.65 0.96 -2.00; Ag -2.47 -1.42 -1.96; Ag 3.04 -1.44 -2.04; Ag 0.26 3.36 -2.04"}, "other site 1": {"energy_over_the_lowest_site_eV": 0.007, "place": "a bridge", "nearest_neighbours_A": "2 Ag at 2.63, 1 Ag at 2.90, 1 Ag at 3.06", "height_over_the_clean_slab's_outermost_atom_A": 2.03, "most_displaced_atom_of_the_slab": "Ag, by 0.21 Å", "adatom's_Bader_charge_e": 0.35, "adatom's_Hirshfeld_moment_muB": 3.83, "cell's_moment_muB": 4.45, "change_in_the_work_function_eV": -0.44, "atoms_around_the_adatom_A": "W 0.00 0.00 0.00; Ag 0.85 -1.21 -2.18; Ag -0.62 1.34 -2.18; Ag -1.92 -1.11 -1.87; Ag 2.12 1.23 -1.83; Ag -0.59 -3.55 -2.01; Ag -3.37 1.27 -2.01"}}, "in_the_other_searches": {"RPBE": {"lowest site": {"place": "a bridge", "nearest_neighbours_A": "2 Ag at 2.75, 1 Ag at 3.02, 1 Ag at 3.03", "size_of_the_adatom's_moment_muB": 4.15}, "saddle of the easiest hop": {"place": "an hcp hollow (above an atom of the second layer)", "nearest_neighbours_A": "2 Ag at 2.79, 1 Ag at 2.82", "size_of_the_adatom's_moment_muB": 4.24}}}, "clean_surface": {"work_function_eV": {"PBEsol": 4.76, "r²SCAN+rVV10": 4.68, "RPBE": 4.41}, "top_layer's_d_band_centre_from_the_Fermi_level_eV": {"PBEsol": {"Ag": -4.13}}, "largest_Hirshfeld_moment_of_an_atom_muB": {"PBEsol": 0.0, "r²SCAN+rVV10": 0.27, "RPBE": 0.0}}, "free_atom": {"moment_muB": {"PBEsol": 6.0, "r²SCAN+rVV10": 6.0, "RPBE": 6.0}, "note": "Each is that method's lowest state, while the real atom has 4 unpaired electrons (by ASE's table)."}, "notes_on_the_results": {"doubts": ["The clean slab is magnetic in r²SCAN+rVV10 (up to 0.27 μB on an atom), but not in PBEsol and RPBE. That magnetism may be an error of the functional, which its values then carry."]}, "run_times": ["r²SCAN+rVV10 relaxation of a bulk metal in the DFT code (1 atoms): 10 s on 8 vCPUs (AMD EPYC).", "r²SCAN+rVV10 relaxation of a clean slab (80 atoms): 1,376 s on 16 vCPUs (AMD EPYC).", "PBEsol relaxation of a bulk metal in the DFT code (1 atoms): 7 s on 8 vCPUs (AMD EPYC).", "PBEsol relaxation of a clean slab, 2 runs (80 atoms): 58 to 284 s each on 16 vCPUs (AMD EPYC).", "search for sites and paths on the learned potential PET-MAD-S v1.6.0 (81 atoms): 185 s on 8 vCPUs (Intel Xeon).", "PBEsol single points that steer the search in the DFT code, 5 runs (81 atoms): 12 to 23 s each on one H100.", "search for sites and paths on the learned potential PET-OMat-S v1.0.0, corrected to the DFT points so far, 6 runs (81 atoms): 73 to 283 s each on 8 vCPUs (AMD EPYC, Intel Xeon).", "PBEsol points that settle a minimum, and its search for lower states, in the DFT code, 3 runs (81 atoms): 30 to 40 s each on one H100.", "PBEsol points that settle a saddle, and its search for lower states, in the DFT code, 2 runs (81 atoms): 40 to 45 s each on one H100.", "PBEsol single point of a clean slab, with the search for lower states, in the DFT code (80 atoms): 21 s on one H100.", "PBEsol states of a free atom in the DFT code (1 atoms): 13 s on 8 vCPUs (AMD EPYC).", "PBEsol single points for the adatom's vibrations in the DFT code, 2 runs (81 atoms): 33 to 37 s each on one H100.", "r²SCAN+rVV10 single point of a clean slab, with the search for lower states, in the DFT code (80 atoms): 51 s on one H100.", "r²SCAN+rVV10 states of a free atom in the DFT code (1 atoms): 43 s on 8 vCPUs (AMD EPYC).", "r²SCAN+rVV10 points that settle a minimum, and its search for lower states, in the DFT code, 3 runs (81 atoms): 61 to 89 s each on one H100.", "r²SCAN+rVV10 points that settle a saddle, and its search for lower states, in the DFT code, 2 runs (81 atoms): 70 to 137 s each on one H100.", "RPBE relaxation of a bulk metal in the DFT code (1 atoms): 8 s on 8 vCPUs (AMD EPYC).", "RPBE relaxation of a clean slab, 2 runs (80 atoms): 76 to 295 s each on 16 vCPUs (AMD EPYC).", "RPBE single point of a clean slab, with the search for lower states, in the DFT code (80 atoms): 27 s on one H100.", "RPBE states of a free atom in the DFT code (1 atoms): 13 s on 8 vCPUs (AMD EPYC).", "RPBE points that settle a minimum, and its search for lower states, in the DFT code, 3 runs (81 atoms): 28 to 41 s each on one H100.", "RPBE points that settle a saddle, and its search for lower states, in the DFT code, 2 runs (81 atoms): 52 to 54 s each on one H100.", "RPBE single points that steer the search in the DFT code, 2 runs (81 atoms): 11 to 23 s each on one H100."]}